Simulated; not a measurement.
{"formula": "Cs2Pr2ZrSe6", "space_group": "C2/m", "property": "effective masses", "method": {"name": "r²SCAN+rVV10 without spin–orbit coupling or phonons, as the bare bands' conductivity masses, averaged over each edge's carriers at 300 K", "program": "Our DFT code and BoltzTraP2 26.3.1", "known_error": "We have no test with 4f electrons in the core, and in our tests against HSE06 with spin–orbit coupling, r²SCAN's mean masses were 8% off for the electrons of 12 semiconductors and 13% off for the holes of nine, which were mostly too light."}, "notes": ["A carrier's mass is the harmonic mean over directions.", "The distance to the next band is the least at one k-point, among the states within 0.1 eV of the edge.", "Real 4f levels, which are left out, can lie within the gap, and then take the place of a band edge.", "Coordinates of k are in the reciprocal axes of the conventional cell.", "The remaining notes are on the crystal's structure and ground state.", "Pr is calculated as trivalent, with its 4f electrons held in the core, so their moment and levels are left out. Its PAW file is pslibrary's, regenerated with an added f projector that was set by agreement with VASP.", "The gap in r²SCAN+rVV10 is typically 20 to 30% too narrow, by our tests."], "values": {"electron_mass_mₑ": 0.71, "electron_masses_by_direction_mₑ": {"along b": 0.39, "at 22° from the normal to the bc plane": 0.86, "at 11° from [10−1]": 2.0}, "electron_density_of_states_mass_mₑ": 0.84, "effective_density_of_conduction_states_at_300_K_per_cm3": 1.9e+19, "conduction_bottom_at": "zone-boundary point k = (0, 1, 0)", "distance_to_the_next_conduction_band_eV": 0.24, "hole_mass_mₑ": 0.79, "hole_masses_by_direction_mₑ": {"along b": 0.5, "along a": 0.58, "normal to the ab plane": 15}, "hole_density_of_states_mass_mₑ": 1.6, "effective_density_of_valence_states_at_300_K_per_cm3": 5.2e+19, "valence_top_at": "Γ", "distance_to_the_next_valence_band_eV": 0.0}, "structure": {"cell": {"a": 7.292, "b": 12.52, "c": 8.828, "beta": 106.73}, "sites": [["Cs", "4g", 0, 0.1728, 0], ["Pr", "4h", 0, 0.3333, 0.5], ["Zr", "2c", 0, 0, 0.5], ["Se", "4i", 0.2414, 0, 0.3145], ["Se", "8j", 0.2199, 0.1533, 0.687]], "relaxed_in": "r²SCAN+rVV10", "starting_structure": "a calculated one from the Alexandria database"}, "ground_state": {"method": "r²SCAN+rVV10", "program": "our DFT code", "energy_above_hull_meV_per_atom": 30, "magnetic_order_without_4f_moments": "none"}, "run_times": {"this_property": ["Our DFT code, r²SCAN+rVV10 single point with band energies, 5 runs (11 atoms, 24 k-points): from 14 s (bands at 55 k-points) to 49 s (bands at 255 k-points) on 16 vCPUs, summing to 2.5 min.", "Our DFT code, r²SCAN+rVV10 single point with band energies, 2 runs (11 atoms, 24 k-points): 13 s (bands at 1 k-point) and 21 s (bands at 22 k-points) on 4 vCPUs (Intel Xeon).", "BoltzTraP2, band interpolation and Boltzmann transport (11 atoms, 6 bands, 589 irreducible k-points): 30 s on 4 vCPUs (AMD EPYC).", "Together these used 45 vCPU-minutes."]}}